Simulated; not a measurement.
{"step": "In–O + H₂ → In–H + H–O", "site": "one of the stack's own In–O bonds", "place": "2.0 Å into the amorphous InGaZnO₄ from interface 1, amorphous InGaZnO₄ under amorphous Al₂O₃", "stack": "amorphous Al₂O₃ on amorphous InGaZnO₄", "series": ["the reactions of one bond (at In31–O117, one of the stack's own In–O bonds) in a stack of amorphous Al₂O₃ on amorphous InGaZnO₄, by the reagent", "the step X–Y + H₂ → X–H + H–Y (X and Y are the bond's own atoms), at the bonds of one interface in a stack of amorphous Al₂O₃ on amorphous InGaZnO₄, at interface 1, amorphous InGaZnO₄ under amorphous Al₂O₃"], "model": "The clean cell has 270 atoms and is 11.0 × 11.0 Å in the plane. It repeats 14 Å of amorphous InGaZnO₄ and 11 Å of amorphous Al₂O₃, with no vacuum. The periodic stack has 14 Å of amorphous InGaZnO₄ and 11 Å of amorphous Al₂O₃, with two abrupt interfaces and no hydrogen. Both glasses were melted and quenched together, with walls to keep their cations from mixing, on the learned potential NEP89, and then annealed on the learned potential PET-MAD, while a restraint kept the layers from polarising along the normal. This one was chosen from 8 that r²SCAN relaxed, by their energies, gaps, built-in fields and odd coordinations. r²SCAN aged it by keeping whichever of 630 local disturbances lowered it, and relaxed its atoms and its period at a fixed area. The disorder of so small a cell leaves a built-in field of about 0.4 V/nm in the amorphous InGaZnO₄, in r²SCAN. It is one model of many possible local structures.", "method": "Plane-wave PAW DFT in our DFT code, with waves that fade out about a cutoff of 510 eV and end at 561, the one k-point (¼, ¼, ¼) and 0.01 eV of Gaussian smearing. A model of springs sketched routes for this step, with its possible partners and the sides from which they meet. A learned potential followed those, and proposed 2 routes. The meta-GGA r²SCAN took a single point at each one's top, and relaxed the ends of each, with all atoms free in a fixed lattice. It ran a climbing-image nudged elastic band of five inner images on 2 of them, and the one with about the lowest top is given, with a preference for the named bonds and for low ends. The screened hybrid HSE06 then relaxed that route's ends and band again. The values in the double range-separated hybrid HISS are single points on HSE06's structures. The values in r²SCAN+rVV10 and the GGA RPBE are single points on r²SCAN's structures. The periodic images of each stage's fitted dipole are removed by this study's own model of layered dielectrics. Every functional's start, top and end were solved with a search for lower electronic states. This is one step at one site of one model, and another mechanism can be lower. The energies have no vibrations, tunnelling or temperature.", "known_errors": "Against 10 measured activation energies of H₂'s reaction with dangling bonds and of the H's loss, with zero-point terms, HSE06 was 0.35 eV off on average (16% of their size). That missed our marks, but beat predicting no change between like cases. The others' mean misses were: HISS 0.36 eV (17%), r²SCAN 0.39 eV (18%). At the Si and Ge of a channel, its barriers counted from H₂ in the gas were on average 0.33 eV too low (21%), and its energies to free an H atom 0.48 eV too high (18%). Some of the measured barriers count from H₂ dissolved in the oxide, which could move that first error by 0.1 eV (6%) either way. Those are all in Si, SiGe, SiC or SiO₂, and no other material's, passivant's or step's energy was checked. In 162 cases drawn at random, a wider search from another seed found a top over 0.1 eV lower in r²SCAN for 11, by up to 1.05 eV (65% of its barrier). In 124 cases, VASP's r²SCAN barrier on the same structures differed by 0.01 eV on average (0.9%).", "notes": ["In HSE06 and r²SCAN no part of the molecule ends on the bond's own In31.", "In HSE06 the program warned that an end may lie above its minimum, which would make the barrier from it too low.", "The two paths differ in whether O82–Al149, In22–O65 and O82–Al176 change, so some of the functionals' spread may come from that."], "conventions": "The reaction energy is the end's less the start's. Each is this route's own local minimum, with the reactants or the products side by side, and their lowest form can lie well under it. Atoms keep their numbers in the clean stack, but for added ones and the site's own H, which follow those, and z runs across the layers. Each near atom is given in one periodic image, so a bond may cross the cell's edge. An IAO charge is an atom's charge in our DFT code's intrinsic atomic orbitals.", "bonds_in_HSE06": {"broken": ["In21–O72", "In39–O117", "O82–Al149", "H271–H272"], "formed": ["In22–O65", "In38–H271", "In39–O72", "In39–H271", "O82–Al176", "O117–H272"]}, "barrier_eV": {"HSE06": 0.71, "HISS": 0.8, "r²SCAN": 0.74, "r²SCAN+rVV10": 0.74, "RPBE": 0.77}, "reverse_barrier_eV": {"HSE06": 1.45, "HISS": 1.61, "r²SCAN": 1.32, "r²SCAN+rVV10": 1.3, "RPBE": 1.2}, "reaction_energy_eV": {"HSE06": -0.74, "HISS": -0.81, "r²SCAN": -0.58, "r²SCAN+rVV10": -0.56, "RPBE": -0.44}, "eV over the neutral site alone and H₂ in the gas": {"start": {"HSE06": 0.38, "HISS": 0.34, "r²SCAN": 0.23, "r²SCAN+rVV10": 0.1, "RPBE": 0.66}, "top": {"HSE06": 1.1, "HISS": 1.14, "r²SCAN": 0.97, "r²SCAN+rVV10": 0.83, "RPBE": 1.43}, "end": {"HSE06": -0.36, "HISS": -0.46, "r²SCAN": -0.35, "r²SCAN+rVV10": -0.47, "RPBE": 0.22}}, "agreement_of_the_functionals": {"spread_of_the_barrier": "0.09 eV, or 13% of HSE06's barrier", "all_give_the_reaction_energy_one_sign": true}, "paths": {"HSE06": {"distance_along_it_angstrom": [0.0, 0.93, 1.99, 3.09, 4.12, 5.27, 6.4], "uncorrected_energy_eV": [0.0, -0.01, 0.1, 0.7, -0.03, -0.49, -0.75], "lengths_angstrom": {"In21–O72": [2.39, 2.61, 2.55, 2.45, 2.46, 2.62, 2.84], "In22–O65": [2.7, 2.46, 2.48, 2.49, 2.49, 2.44, 2.37], "In31–O117": [2.38, 2.27, 2.28, 2.42, 2.61, 2.66, 2.61], "In31–H271": [4.18, 4.04, 3.59, 3.29, 3.76, 4.33, 4.76], "In38–H271": [3.29, 3.32, 3.98, 4.22, 3.53, 2.6, 2.0], "In39–O72": [3.12, 2.51, 2.57, 2.79, 2.8, 2.51, 2.32], "In39–O117": [2.38, 3.06, 3.11, 3.04, 3.15, 3.3, 3.43], "In39–H271": [2.54, 2.72, 2.73, 2.06, 1.76, 1.75, 1.83], "O82–Al149": [2.05, 2.14, 2.19, 2.15, 2.16, 2.24, 2.56], "O82–Al176": [2.67, 2.59, 2.55, 2.6, 2.6, 2.53, 2.2], "O117–H272": [2.71, 2.73, 2.01, 1.29, 0.96, 0.96, 0.97], "H271–H272": [0.75, 0.74, 0.75, 0.95, 2.07, 3.02, 3.59]}}, "r²SCAN": {"distance_along_it_angstrom": [0.0, 0.97, 1.8, 2.82, 3.81, 4.91, 5.88], "uncorrected_energy_eV": [0.0, 0.02, 0.16, 0.73, 0.11, -0.33, -0.58], "lengths_angstrom": {"In21–O72": [2.38, 2.55, 2.5, 2.43, 2.44, 2.52, 2.71], "In31–O117": [2.36, 2.27, 2.28, 2.4, 2.53, 2.56, 2.51], "In31–H271": [4.16, 3.94, 3.58, 3.31, 3.77, 4.36, 4.74], "In38–H271": [3.26, 3.47, 3.95, 4.16, 3.46, 2.53, 1.99], "In39–O72": [3.09, 2.52, 2.58, 2.77, 2.77, 2.57, 2.36], "In39–O117": [2.36, 3.03, 3.07, 3.01, 3.13, 3.26, 3.36], "In39–H271": [2.53, 2.74, 2.67, 2.06, 1.76, 1.75, 1.82], "O117–H272": [2.68, 2.52, 1.98, 1.28, 0.97, 0.97, 0.97], "H271–H272": [0.75, 0.74, 0.75, 0.96, 2.08, 3.04, 3.53]}}}, "hydrogen's_vibrations_in_r²SCAN": {"moving_atoms_with_all_others_held": ["H271", "H272"], "harmonic_modes_per_cm": {"start": [307, 398, 424, 552, 658, 4319], "top": ["879i", 760, 969, 1320, 1461, 1658], "end": [681, 807, 820, 867, 1553, 3490], "H₂ in the gas": [4437]}, "zero_point_energy_to_add_eV": {"barrier": {"H": -0.03, "D": -0.021}, "top_over_H₂_in_the_gas": {"H": 0.11, "D": 0.08}, "reverse_barrier": {"H": -0.127, "D": -0.09}, "reaction_energy": {"H": 0.097, "D": 0.068}}}, "rates": {"about": "Estimates as (kT/h) exp(−barrier/kT), with any zero-point term above, and with no entropy or tunnelling. They are for atoms that already lie as at that end, so the supply of a reactant isn't in them. A barrier under 0.15 eV has none, nor has a path with no top between its ends, or an end that is held or that lies over a dip. The isotope ratio is from the harmonic partition functions of the modes above. An error of 0.1 eV is a factor of 18 at 125 °C, and of 6 at 400 °C.", "forward at 125 °C": {"log10_per_second": {"HSE06": 4.3, "HISS": 3.2, "r²SCAN": 3.9, "r²SCAN+rVV10": 3.9, "RPBE": 3.6}, "spread_in_decades": 1.1, "rate_over_that_with_D_for_every_moving_H": 2.3}, "forward at 400 °C": {"log10_per_second": {"HSE06": 8.1, "HISS": 7.4, "r²SCAN": 7.8, "r²SCAN+rVV10": 7.8, "RPBE": 7.6}, "spread_in_decades": 0.7, "rate_over_that_with_D_for_every_moving_H": 2.1}, "reverse at 125 °C": {"log10_per_second": {"HSE06": -3.8, "HISS": -5.9, "r²SCAN": -2.2, "r²SCAN+rVV10": -1.9, "RPBE": -0.7}, "spread_in_decades": 5.2, "rate_over_that_with_D_for_every_moving_H": 3.4}, "reverse at 400 °C": {"log10_per_second": {"HSE06": 3.2, "HISS": 2.0, "r²SCAN": 4.2, "r²SCAN+rVV10": 4.4, "RPBE": 5.1}, "spread_in_decades": 3.1, "rate_over_that_with_D_for_every_moving_H": 2.3}}, "electrons_in_HSE06": {"gap of amorphous InGaZnO₄, eV": 2.62, "start": {"iao_charges": {"H271": 0.01, "H272": 0.05, "In31": 1.24, "O117": -0.82}}, "top": {"iao_charges": {"H271": -0.17, "H272": 0.21, "In31": 1.25, "O117": -0.78}, "localised orbitals over the valence edge of amorphous InGaZnO₄": [{"eV": 0.13, "spin": "both", "filling": 1.0, "largest_shares": {"O117": 0.21, "H271": 0.2, "O130": 0.09, "O70": 0.06}}]}, "end": {"iao_charges": {"H271": -0.21, "H272": 0.37, "In31": 1.25, "O117": -0.72}, "localised orbitals over the valence edge of amorphous InGaZnO₄": [{"eV": 0.03, "spin": "both", "filling": 1.0, "largest_shares": {"H271": 0.21, "O102": 0.07, "O110": 0.05, "O104": 0.05}}]}}, "ends_in_HSE06": {"start": [{"atom": "H271", "bonds_angstrom": {"H272": 0.748}}, {"atom": "H272", "bonds_angstrom": {"H271": 0.748}}, {"atom": "In31", "bonds_angstrom": {"O130": 1.993, "O112": 2.049, "O70": 2.061, "O206": 2.221, "O117": 2.377}}, {"atom": "O117", "bonds_angstrom": {"Ga8": 1.875, "In25": 2.377, "In31": 2.377, "In39": 2.381}, "bond_angles_degrees": [82.5, 95.3, 100.7, 110.9, 122.0, 139.0]}], "end": [{"atom": "H271", "bonds_angstrom": {"In39": 1.832, "In38": 1.997}, "bond_angles_degrees": [152.3]}, {"atom": "H272", "bonds_angstrom": {"O117": 0.968}}, {"atom": "In31", "bonds_angstrom": {"O130": 1.999, "O70": 2.042, "O112": 2.062, "O206": 2.178}, "bond_angles_degrees": [84.6, 92.5, 94.1, 99.0, 116.6, 150.7]}, {"atom": "O117", "bonds_angstrom": {"H272": 0.968, "Ga8": 1.93, "In25": 2.29}, "bond_angles_degrees": [106.4, 108.8, 108.8]}]}, "near_atoms_in_HSE06_angstrom": {"start": {"H272": [-1.48, -0.52, -0.14], "H271": [-1.58, -1.15, -0.54], "O117": [0.94, 0.67, 0.14], "In39": [0.25, -0.16, -1.99], "O102": [0.69, -1.99, -1.12], "In25": [0.15, 0.73, 2.38], "O225": [0.34, -1.38, 2.15], "O70": [-1.16, 1.38, -1.75], "Ga7": [0.65, -2.43, 0.68], "O106": [-1.36, 1.83, 1.39], "In31": [0.03, 2.7, -0.71], "Ga8": [2.75, 0.88, 0.59], "O264": [-2.97, -1.18, 1.73], "Zn43": [-3.1, 0.97, -1.83], "O84": [-0.87, -3.55, 0.82], "O130": [1.82, 3.32, -0.1], "O193": [-3.93, 0.86, -0.12], "Ga14": [-2.49, -2.91, 1.41], "O204": [2.72, 2.07, 1.95], "Zn44": [-4.18, -1.03, 0.01], "Ga2": [0.86, -3.43, -2.32], "O112": [-1.04, 4.27, 0.06], "O138": [-3.27, -2.89, -0.4], "O104": [-3.46, -0.96, -2.55], "Al149": [1.91, 3.64, 1.7], "O206": [0.34, 3.49, -2.76], "O72": [1.03, -2.48, -3.92], "O241": [-0.81, -4.27, -2.18], "In38": [-2.84, -3.24, -2.75], "O110": [-2.08, -2.57, -4.57], "O82": [2.51, 3.89, 3.64], "In21": [-0.39, -3.14, -5.72], "Al176": [2.99, 3.94, 6.27], "In22": [-1.66, -0.47, -8.13], "O65": [-3.41, -0.08, -10.14]}, "top, those over 0.1 Å from the start": {"H272": [0.0, 0.0, 0.0], "H271": [-0.74, -0.49, -0.34], "O117": [0.94, 0.77, 0.43], "In39": [0.07, -0.38, -2.24], "O102": [0.85, -2.04, -1.16], "O70": [-1.14, 1.4, -1.87], "Ga8": [2.81, 0.88, 0.68], "O204": [2.85, 2.14, 1.96], "In22": [-1.75, -0.47, -8.22]}, "end, those over 0.1 Å from the start": {"H272": [1.01, -0.19, 0.05], "H271": [-1.36, -1.74, -2.16], "O117": [1.15, 0.67, 0.47], "In39": [-0.01, -0.56, -2.52], "O102": [0.89, -1.91, -0.91], "In25": [0.15, 0.65, 2.53], "O225": [0.39, -1.45, 2.25], "O70": [-1.1, 1.24, -1.86], "Ga7": [0.7, -2.55, 0.8], "O106": [-1.28, 1.76, 1.45], "In31": [0.03, 2.62, -0.87], "Ga8": [3.04, 0.91, 0.78], "O264": [-2.87, -1.18, 1.71], "O130": [1.8, 3.26, -0.19], "O204": [2.87, 2.21, 2.0], "Ga2": [0.93, -3.39, -2.11], "O112": [-0.98, 4.16, 0.05], "O104": [-3.6, -0.85, -2.6], "Al149": [1.86, 3.58, 1.55], "O72": [1.0, -2.3, -3.67], "O241": [-0.67, -4.33, -2.08], "In38": [-2.77, -3.04, -2.73], "O110": [-2.22, -2.5, -4.72], "O82": [2.58, 3.86, 3.99], "In21": [-0.58, -3.09, -5.9], "Al176": [3.0, 3.92, 6.15], "In22": [-1.81, -0.43, -8.31]}}, "other_routes_in_r²SCAN": ["Its top lies 0.15 eV over the given one's."], "run_times": ["r²SCAN relaxation in our DFT code (270 atoms): 71 s on 16 vCPUs (AMD EPYC).", "r²SCAN single point with a search for lower states in our DFT code, 4 runs (270 to 272 atoms): 135 to 314 s each on 16 vCPUs (AMD EPYC, Intel Xeon).", "sketches of the reaction's routes from a model of springs: 7 s on 2 vCPUs (AMD EPYC).", "searches for saddles and their ends with a learned potential, and not DFT (272 atoms): 39 s on one shared H100.", "r²SCAN single point in our DFT code, 2 runs (272 atoms): 43 to 56 s each on 16 vCPUs (AMD EPYC, Intel Xeon).", "r²SCAN relaxation of a reaction's end in our DFT code, 4 runs (272 atoms): 72 to 220 s each on 16 vCPUs (AMD EPYC, Intel Xeon).", "r²SCAN elastic band in our DFT code, 2 runs (272 atoms): 1,291 to 1,321 s each on 16 vCPUs (AMD EPYC, Intel Xeon).", "HSE06 relaxation in our DFT code (270 atoms): 19 s on one H200.", "HSE06 single point with a search for lower states in our DFT code, 4 runs (270 to 272 atoms): 35 to 48 s each on one H200.", "HSE06 relaxation of a reaction's end in our DFT code, 2 runs (272 atoms): 18 to 20 s each on one H200.", "HSE06 elastic band in our DFT code (272 atoms): 127 s on one H200.", "HISS single point with a search for lower states in our DFT code, 3 runs (272 atoms): 49 to 87 s each on one H200.", "HISS single point with a search for lower states in our DFT code (270 atoms): 63 s on one H100.", "RPBE single point with a search for lower states in our DFT code, 4 runs (270 to 272 atoms): 80 to 149 s each on 16 vCPUs (AMD EPYC, Intel Xeon).", "r²SCAN+rVV10 single point with a search for lower states in our DFT code, 4 runs (270 to 272 atoms): 106 to 448 s each on 16 vCPUs (AMD EPYC, Intel Xeon).", "r²SCAN displacements of hydrogen in our DFT code, 3 runs (272 atoms): 261 to 936 s each on 16 vCPUs (AMD EPYC, Intel Xeon)."]}